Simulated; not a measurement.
{"material": "AlN with Sc on 16.7% of the cation sites, with the dopants filling whole columns along c, stress-free", "series": ["AlN with 8 Sc on cation sites, in a cell of 48 formula units, stress-free: the dopants' arrangement changes", "AlN with 8 X on cation sites, in a cell of 48 formula units, with the dopants filling whole columns along c, stress-free: the element X changes", "AlN with n Sc on cation sites, in a cell of 48 formula units, with the dopants filling whole columns along c, stress-free: the number n changes"], "method": "Plane-wave PAW DFT in our DFT code, with static nuclei, in a neutral periodic cell of 48 formula units, Al40Sc8N48. Structures were searched with the learned potential PET-MAD, which also proposed the steps, and relaxed on r²SCAN+rVV10's forces at the k-point (¼, ¼, ¼). Values in r²SCAN, PBEsol and LDA are each relaxed again in that functional, on its own lattice, and HSE06's are single points on the r²SCAN+rVV10 structures. Energies, gaps and charges are taken on four k-points that include Γ, after a search for lower electronic states, which also tries spin in the main method, and in the others if the gap is narrow. A gap is between the last filled and the first empty level there, a defect's included. The smooth cutoff is centred at 570 eV, or 510 eV in HSE06. The cell's size and c/a are free, and it keeps its hexagonal shape. Coordinations are Hoppe's effective ones, with their weighted bond lengths. The dopants' and vacancies' sites aren't searched again in the reversed state, so it can differ in energy. Uniform reversal is a climbing elastic band on which the columns of atoms along c are held in step. The atoms are otherwise free. A barrier is its top over the starting state. That top wasn't tested for a second unstable direction, so a lower way may lie beside it. The polarisation is half the charge that a reversal moves along c, by Berry phases. Those phases, and the images' and the reversed state's energies, are at (¼, ¼, ¼). The steepest slope is the field along c at which the band's own path would run downhill throughout. Nothing is relaxed in a field, so it only estimates the intrinsic coercive field. Real films switch by nuclei and moving walls, at lower fields. The free path holds no atoms, and its barrier depends on the cell's size. It was searched with PET-MAD, on which its way between the saddles rests. The other methods have only the saddle that is highest in the main one.", "known_errors": ["The checks against measurements give mean differences, for r²SCAN+rVV10 unless another method is named. Our marks were set beforehand. A value's is in brackets, and changes between compositions or stresses have to be within 50% of their size, with 80% going the right way.", "The polarisation, against the remanent one of AlScN, AlBN, AlYN, AlGdN, GaScN and ZnMgO films: 7% off on 15 values (mark 10%); the changes are 37% off; 6 of 6 go the right way. This met our marks.", "The steepest slope of a uniform reversal's energy against its polarisation, in stress-free cells, against alloy films' coercive fields: 4.0 times as large on 9 values (mark 50%). This missed our marks. In clamped AlScN it's 6 times. Films switch by nuclei and moving walls.", "That slope's relative changes, against those of coercive fields: the changes are 39% off; 12 of 14 go the right way. This met our marks.", "Barriers have no measured values. Other dopants weren't checked, nor the effects of vacancies.", "VASP's r²SCAN+rVV10 differs by 1% on 6 barriers (of 228 meV per formula unit on average).", "In undoped crystals, on 24 barriers (of 409 meV per formula unit on average), the differences from the RPA are 3% for r²SCAN+rVV10, 4% for r²SCAN, 8% for PBEsol, 4% for LDA and 2% for HSE06.", "The free path is searched twice, the second time harder, and the lower sound one is kept. ", "Our DFT code warns that the Berry phases' mesh is coarse, but 2×2×4 k-points changed 7 polarisations by 0.2% at most.", "Another quasi-random arrangement of the dopants changed 12 uniform barriers by 4% on average, and 19 meV per formula unit at most."], "starting_state": {"r²SCAN+rVV10": {"a_A": 3.181, "c_A": 4.99, "c_over_a": 1.569, "mean_u": 0.3878, "least_and_most_buckling_of_a_column_A": [0.34, 0.62], "volume_per_cation_site_A3": 21.86, "by_element": {"Al": {"coordination": 4.0, "bond_A": 1.895, "bader_charge_e": 2.5}, "Sc": {"coordination": 4.0, "bond_A": 2.079, "bader_charge_e": 1.9}, "N": {"coordination": 3.9, "bond_A": 1.913, "bader_charge_e": -2.4}}}, "gap_eV": {"r²SCAN+rVV10": 3.98, "HSE06": 4.89}}, "uniform_reversal": {"by the layered hexagonal structure": {"motion": "Each buckled layer flattens, and buckles the other way.", "barrier_meV_per_formula_unit": {"r²SCAN+rVV10": 166.9, "r²SCAN": 176.6, "PBEsol": 129.6, "LDA": 125.7, "HSE06": 163.0}, "polarisation_uC_per_cm2": {"r²SCAN+rVV10": 122.4, "r²SCAN": 122.4, "PBEsol": 121.4, "LDA": 123.0}, "steepest_slope_as_a_field_there_and_back_MV_per_cm": {"r²SCAN+rVV10": [23.9, 23.9], "r²SCAN": [25.1, 25.1], "PBEsol": [19.4, 19.4], "LDA": [19.4, 19.5]}, "reversed_state's_energy_meV_per_formula_unit": {"r²SCAN+rVV10": 0.0, "r²SCAN": 0.0, "PBEsol": 0.0, "LDA": 0.0}, "r²SCAN+rVV10": {"anions'_mean_travel_against_the_cations_A": 1.12, "effective_charge_of_an_anion_over_that_travel_e": -2.98, "images": {"charge_switched_uC_per_cm2": [0.0, 7.7, 19.4, 36.9, 62.4, 97.2, 123.1, 147.7, 182.6, 208.0, 225.4, 237.1, 244.8], "energy_meV_per_formula_unit": [0.0, 12.8, 49.5, 101.9, 149.3, 166.3, 165.1, 166.4, 149.2, 101.8, 49.5, 12.8, 0.0], "largest_force_left_eV_per_A": 0.05}}, "top": {"r²SCAN+rVV10": {"a_A": 3.338, "c_A": 4.292, "c_over_a": 1.286, "mean_u": 0.5212, "least_and_most_buckling_of_a_column_A": [-0.1, -0.06], "volume_per_cation_site_A3": 20.71, "by_element": {"Al": {"coordination": 4.3, "bond_A": 1.944, "bader_charge_e": 2.52}, "Sc": {"coordination": 4.9, "bond_A": 2.096, "bader_charge_e": 1.89}, "N": {"coordination": 4.4, "bond_A": 1.965, "bader_charge_e": -2.41}}}, "gap_eV": {"r²SCAN+rVV10": 2.21, "HSE06": 3.08}}}}, "lowest_free_path_found": {"search": "PET-MAD relaxed 10 paths, towards 1 reversed state. The one that was kept, by its r²SCAN+rVV10 top, began as the route by the layered hexagonal structure, taken by single columns. It has 18 high summits in PET-MAD, of which r²SCAN+rVV10 refined 1.", "barrier_meV_per_formula_unit": {"r²SCAN+rVV10": 81.7, "r²SCAN": 79.0, "PBEsol": 78.4, "LDA": 81.2, "HSE06": 78.7}, "r²SCAN+rVV10": {"barrier_eV_per_cell": 3.92, "barrier_over_the_lowest_uniform_one": 0.49, "columns_at_the_top": {"under a fifth of the way": 7, "on their way": 1, "over four fifths of the way": 16}}, "top": {"r²SCAN+rVV10": {"a_A": 3.198, "c_A": 5.008, "c_over_a": 1.566, "mean_u": 0.5392, "least_and_most_buckling_of_a_column_A": [-0.63, 0.63], "volume_per_cation_site_A3": 22.17, "by_element": {"Al": {"coordination": 3.9, "bond_A": 1.889, "bader_charge_e": 2.5}, "Sc": {"coordination": 3.9, "bond_A": 2.081, "bader_charge_e": 1.9}, "N": {"coordination": 3.8, "bond_A": 1.908, "bader_charge_e": -2.4}}}, "gap_eV": {"r²SCAN+rVV10": 3.44, "HSE06": 4.33}}}, "changes": {"from": "AlN with Sc on 16.7% of the cation sites, stress-free", "the barrier to uniform reversal by the layered hexagonal structure, in meV per formula unit": {"r²SCAN+rVV10": 17.5, "r²SCAN": 17.9, "PBEsol": 13.6, "LDA": 14.0, "HSE06": 16.1, "methods_agree_on_the_sign": "yes"}, "the barrier on the lowest free path found, in meV per formula unit": {"r²SCAN+rVV10": 4.9, "r²SCAN": 5.0, "PBEsol": 4.6, "LDA": 4.8, "HSE06": 5.0, "methods_agree_on_the_sign": "yes"}, "the polarisation that reverses by the layered hexagonal structure, in μC/cm²": {"r²SCAN+rVV10": -1.0, "r²SCAN": -1.1, "PBEsol": -0.9, "LDA": -0.8, "methods_agree_on_the_sign": "yes"}}, "r²SCAN+rVV10_structure_at_the_top_by_the_layered_hexagonal_structure": {"cell_A": [[10.015, 0.0, 0.0], [0.0, 11.564, 0.0], [0.0, 0.0, 8.583]], "fractional_positions": {"Al": "0.9954 0.0021 0.9663; 0.1626 0.2513 0.9664; 0.0012 0.1667 0.2164; 0.1593 0.4165 0.2162; 0.9954 0.0021 0.4663; 0.1626 0.2513 0.4664; 0.0012 0.1667 0.7164; 0.1593 0.4165 0.7162; 0.9949 0.4992 0.9663; 0.1588 0.7524 0.9663; 0.0017 0.6651 0.2164; 0.1581 0.9161 0.2162; 0.9949 0.4992 0.4663; 0.1588 0.7524 0.4663; 0.0017 0.6651 0.7164; 0.1581 0.9161 0.7162; 0.5053 0.2427 0.9663; 0.3304 0.1680 0.2163; 0.5053 0.2427 0.4663; 0.3304 0.1680 0.7163; 0.4992 0.7547 0.9663; 0.3264 0.6771 0.2164; 0.5027 0.9200 0.2163; 0.4992 0.7547 0.4663; 0.3264 0.6771 0.7164; 0.5027 0.9200 0.7163; 0.6729 0.9982 0.9664; 0.8351 0.2473 0.9665; 0.6721 0.1605 0.2165; 0.8402 0.4105 0.2163; 0.6729 0.9982 0.4664; 0.8351 0.2473 0.4665; 0.6721 0.1605 0.7165; 0.8402 0.4105 0.7163; 0.6757 0.4960 0.9662; 0.8394 0.7530 0.9663; 0.8376 0.9189 0.2164; 0.6757 0.4960 0.4662; 0.8394 0.7530 0.4663; 0.8376 0.9189 0.7164", "Sc": "0.3302 0.9994 0.9682; 0.5041 0.4098 0.2180; 0.3302 0.9994 0.4682; 0.5041 0.4098 0.7180; 0.3275 0.5053 0.9683; 0.3275 0.5053 0.4683; 0.6692 0.6693 0.2182; 0.6692 0.6693 0.7182", "N": "0.9985 0.0038 0.2276; 0.1653 0.2511 0.2275; 0.0004 0.1660 0.4775; 0.1519 0.4125 0.4778; 0.9985 0.0038 0.7276; 0.1653 0.2511 0.7275; 0.0004 0.1660 0.9775; 0.1519 0.4125 0.9778; 0.9979 0.5003 0.2276; 0.1607 0.7523 0.2276; 0.9991 0.6634 0.4775; 0.1497 0.9131 0.4778; 0.9979 0.5003 0.7276; 0.1607 0.7523 0.7276; 0.9991 0.6634 0.9775; 0.1497 0.9131 0.9778; 0.3288 0.9998 0.2247; 0.5033 0.2317 0.2280; 0.3314 0.1789 0.4778; 0.5115 0.4098 0.4750; 0.3288 0.9998 0.7247; 0.5033 0.2317 0.7280; 0.3314 0.1789 0.9778; 0.5115 0.4098 0.9750; 0.3214 0.5084 0.2249; 0.4888 0.7579 0.2280; 0.3296 0.6843 0.4779; 0.5130 0.9160 0.4780; 0.3214 0.5084 0.7249; 0.4888 0.7579 0.7280; 0.3296 0.6843 0.9779; 0.5130 0.9160 0.9780; 0.6713 0.9971 0.2276; 0.8356 0.2463 0.2275; 0.6719 0.1627 0.4776; 0.8366 0.4116 0.4776; 0.6713 0.9971 0.7276; 0.8356 0.2463 0.7275; 0.6719 0.1627 0.9776; 0.8366 0.4116 0.9776; 0.6826 0.4930 0.2280; 0.8477 0.7573 0.2279; 0.6683 0.6666 0.4748; 0.8353 0.9171 0.4776; 0.6826 0.4930 0.7280; 0.8477 0.7573 0.7279; 0.6683 0.6666 0.9748; 0.8353 0.9171 0.9776"}}, "run_times": ["one route's r²SCAN+rVV10 relaxations and elastic bands in our DFT code, with starts and steps from PET-MAD (96 atoms): 1,925 s on 8 vCPUs (Intel Xeon).", "a search for paths with PET-MAD, and its r²SCAN+rVV10 saddles in our DFT code, 2 runs (96 atoms): 3,317 to 4,392 s each on 16 vCPUs (AMD EPYC, Intel Xeon).", "r²SCAN+rVV10 single points in our DFT code, with a search for lower electronic states and Bader charges (96 atoms): 682 s on 8 vCPUs (Intel Xeon).", "the phases, bands and saddle relaxed again in r²SCAN, in our DFT code, with steps from PET-MAD (96 atoms): 355 s on 8 vCPUs (AMD EPYC).", "r²SCAN single points in our DFT code, with a search for lower electronic states (96 atoms): 231 s on 8 vCPUs (AMD EPYC).", "the phases, bands and saddle relaxed again in PBEsol, in our DFT code, with steps from PET-MAD (96 atoms): 588 s on 8 vCPUs (Intel Xeon).", "PBEsol single points in our DFT code, with a search for lower electronic states (96 atoms): 72 s on 8 vCPUs (Intel Xeon).", "the phases, bands and saddle relaxed again in LDA, in our DFT code, with steps from PET-MAD (96 atoms): 276 s on 8 vCPUs (AMD EPYC).", "LDA single points in our DFT code, with a search for lower electronic states (96 atoms): 61 s on 8 vCPUs (AMD EPYC).", "HSE06 single points in our DFT code, with a search for lower electronic states (96 atoms): 549 s on 16 vCPUs (AMD EPYC).", "r²SCAN+rVV10 single points in our DFT code, with a search for lower electronic states and Berry phases (96 atoms): 974 s on 8 vCPUs (Intel Xeon).", "r²SCAN single points in our DFT code, with a search for lower electronic states and Berry phases (96 atoms): 412 s on 8 vCPUs (Intel Xeon).", "PBEsol single points in our DFT code, with a search for lower electronic states and Berry phases (96 atoms): 82 s on 8 vCPUs (AMD EPYC).", "LDA single points in our DFT code, with a search for lower electronic states and Berry phases (96 atoms): 67 s on 8 vCPUs (AMD EPYC)."]}